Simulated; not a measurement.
{"formula": "Rb2PtCl6", "space_group": "Fm-3m", "property": "point defect", "of": {"defect": "F on Cl's site"}, "method": {"name": "r²SCAN+rVV10 supercell at one k-point, searched from several starting structures in PBEsol, corrected for its size, and set against HSE06's band edges", "program": "VASP 6.6.1, with our DFT code for the band edges and the permittivity, and pydefect 0.10.1 for the correction"}, "notes": ["Charges from +2 to −2 were calculated, in a supercell of 54 atoms whose images lie 12.0 Å apart. There, at one mean-value k-point, away from Γ, VASP relaxed 14 defect structures with PBEsol, and then, with r²SCAN+rVV10, the best at each charge that the defect held. A relaxation stops, often at its first step in the second functional, once it is predicted to gain under 4 meV more in the first or 8 meV in the second, and that gain is counted. One that runs out of steps may have up to 50 meV left. The size correction (after Kumagai and Oba) uses a static permittivity of 5.4.", "Cl₂ and F₂ are taken as no richer than at 1000 K and 1 bar, and all else is at 0 K.", "An electron that might trap itself beside it wasn't sought. Only the nearest neighbours are listed, so longer bonds may be left out. In such a compound of Pt, HSE06's gap may be too wide as well as too narrow, and the levels' depths err with it. The edges' error also passes into the formation energies of charged states, and of those with a shallow or localised carrier.", "The remaining notes are on the crystal's structure and ground state.", "In our tests on compounds of Rh, Ir, Pd, Pt or Au with oxygen or a halogen, the gap in r²SCAN+rVV10 was typically 30 to 50% narrower than HSE06's, which may itself be too wide.", "With spin–orbit coupling a gap in r²SCAN+rVV10 is usually too narrow, so it needn't be nearer the real one than the gap without."], "caution": "Some of these results are doubtful; see the notes after them.", "structure": {"cell": {"a": 9.824}, "sites": [["Rb", "8c", 0.25, 0.25, 0.25], ["Pt", "4a", 0, 0, 0], ["Cl", "24e", 0.2374, 0, 0]], "relaxed_in": "r²SCAN+rVV10", "starting_structure": "a measured one from the Crystallography Open Database"}, "values": {"host_band_gap_eV": 3.15, "stable_charges": [0], "transition_levels": [], "formation_energy_with_fermi_level_at_valence_band_top_eV": {"0": 0.2}, "formation_energy_with_fermi_level_in_mid_gap_eV": 0.2, "growth_for_these_energies": {"favours_the_defect": "most", "chemical_potentials_from_elements_at_0_K_eV": {"F": -2.5, "Cl": -1.2}, "in_equilibrium_with": ["solid Rb₂PtF₆ from the Materials Project"]}}, "ground_state": {"method": "r²SCAN+rVV10", "program": "our DFT code", "energy_above_hull_meV_per_atom": 0, "magnetic_order": "none"}, "notes_on_the_results": {"notes": ["Aligned by the mean electrostatic potential, HSE06's valence-band top lies 0.74 eV below r²SCAN+rVV10's, and its conduction-band bottom 0.41 eV above r²SCAN+rVV10's, whose gap is 2.01 eV with the supercell's settings. These values leave out spin–orbit coupling, which narrows the ground state's gap by 0.14 eV. Unless it is said below, a deep level stays put while those edges move, so its depth changes by that edge's shift.", "At a charge of 0, it has 1 Pt at 2.01 Å, where Cl had 1 Pt at 2.33 Å, and lies 0.3 Å off the site. At a charge of +1 the defect has the localised hole. 48% of its orbital is on one Pt, with 34% in all on three Cl nearby. The Pt's bond to F, of 2.01 Å, shortens by 0.05 Å, and its 5 bonds to Cl, of 2.30 to 2.33 Å, shorten by between 0.00 and 0.05 Å.", "The following capture's numbers are only for information, and aren't settled, since the energy of one of its two charges isn't. At a charge of +1 the defect can capture an electron from the conduction-band bottom, which frees 2.87 eV. The atoms then move, by 3.6 amu^½ Å in mass-weighted distance, and give 0.40 eV to phonons, so the emission peaks at 2.47 eV. Of that relaxation, 0.20 eV is the correction for the cell's size, mostly for the ions' polarisation beyond it. The motion and its forces are only those within the cell. By the forces that set off that motion, the phonons' mean energy is 29 meV, and so the Huang–Rhys factor is 14. That makes the band 0.25 eV wide at half its height in the cold, and 0.35 eV at 300 K. The two states' parabolas cross 3.9 eV up, which is the classical barrier to capture without light. Any error in HSE06's gap passes into these energies.", "A hole traps itself beside it by 0.28 eV, and in the perfect crystal by perhaps 0.18 eV, so the defect hardly binds it, and the energy and levels at a charge of +1 aren't counted.", "These numbers aren't settled, and are only for information. With the Fermi level at the valence-band top, the formation energy came out at −0.09 eV at a charge of +1. A localised carrier's energy is from an orbital of the distorted cell without it, and moves with its band edge from r²SCAN to HSE06. Counted from the valence-band top, the runs put the level (+1/0) at 0.28 eV."], "on_the_method": {"known_error": "This sort of defect wasn't checked systematically, but donors' levels deeper than 0.1 eV were 0.4 eV from measured ones on average, and anion vacancies' 0.6 eV; formation energies were 0.5 eV off for Schottky and Frenkel pairs, nearly all in halides, and a like calculation of neutral oxygen vacancies was 0.8 eV off."}}, "run_times": {"this_property": ["Our DFT code, r²SCAN single point, 2 runs (9 atoms): 5 s (4×4×4 k-mesh) and 9 s (6×6×6 k-mesh) on 4 vCPUs (AMD EPYC).", "Our DFT code, r²SCAN single point with band energies, 2 runs (9 atoms, 4×4×4 k-mesh): 6 s (bands at 3 k-points) and 9 s (bands at 20 k-points) on 4 vCPUs (AMD EPYC).", "Our DFT code, HSE06 single point (9 atoms, 4×4×4 k-mesh): 18 s on 16 vCPUs (AMD EPYC).", "Our DFT code, r²SCAN single point with band energies (9 atoms, 5×5×5 k-mesh, bands at 4 k-points): 9 s on 4 vCPUs (AMD EPYC).", "Our DFT code, r²SCAN DFPT Γ-point phonons, permittivity and Born charges with their ground state (9 atoms, 4×4×4 k-mesh, further k-points of its own for the field's response): 18 s on 16 vCPUs (AMD EPYC).", "pydefect, finite-size charge corrections, 14 runs: 2 to 5 s each on 4 vCPUs, summing to 34 s.", "Its runs, timed or not, include those on the perfect crystal, and any on an element, but not those behind its hull of competing phases."]}}